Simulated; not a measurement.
{"formula": "Sr2AlRuO6", "space_group": "R-3m", "property": "magnetocrystalline anisotropy and orbital moments", "method": {"name": "r²SCAN with spin–orbit coupling, in the projected form, by second variation", "program": "dft", "known_error": "On insulators with first-row d³ or high-spin d⁵ ions in our tests, it missed the measured anisotropy by up to 0.35 meV per magnetic atom. On eight of those in the DFT code, second variation missed by up to 0.13 meV, which was half of that crystal's measured value, and gave the wrong sign for one with a tiny anisotropy. r²SCAN has no unique form for spins that can tilt. On 60 random magnets with small cells, in the DFT code but with older PAW data and coarser k-meshes, the spin–orbit part in its multicollinear form, which we trust less, differed from the projected form's by a median of 21%, and had the other sign for 6. In the projected form, second variation came within 10% of self-consistent runs for 56 of the 58 of those that had both."}, "notes": ["These values belong to the calculated collinear order, which may well not be the real one, and another order would have others.", "With 4d and 5d ions we have set three insulators against measurements, whose sizes are uncertain by a factor of two or three. For SrRu₂O₆ and NaOsO₃ r²SCAN gave the measured easy axis, but a smaller size, by up to about five times, or fifteen with canting left out. For (NH₄)₂ReF₆, with rubidium standing in for its ammonium, it gave about twice the size that a powder's susceptibility suggests, and the other sign.", "The anisotropy is for 0 K, and includes the dipolar energy. We haven't tested the orbital moments against measurements.", "An element's sites are numbered as they come in the structure.", "The remaining notes are on the crystal's structure and ground state.", "r²SCAN can choose the wrong magnetic order, or give one to a crystal that really has none."], "caution": "Some of these results are doubtful; see the notes after them.", "values": {"anisotropy_constant_MJ_per_m3": -0.39, "anisotropy_energy_meV_per_magnetic_atom": -0.3, "easy_plane_at_right_angles_to": "c", "direction_is_clear_of_the_known_error": false, "orbital_moments_μB": {"spins along c": {"Ru": -0.012, "O1": 0.003, "O2": 0.005}, "spins along a": {"Ru": -0.015, "O1": 0.004, "O2": 0.003}}}, "structure": {"cell": {"a": 5.51, "c": 27.475}, "sites": [["Sr", "6c", 0, 0, 0.1303], ["Sr", "6c", 0, 0, 0.2835], ["Al", "3a", 0, 0, 0], ["Al", "3b", 0, 0, 0.5], ["Ru", "6c", 0, 0, 0.4085], ["O", "18h", 0.1552, 0.8448, 0.4568], ["O", "18h", 0.1627, 0.8373, 0.039]], "relaxed_in": "r²SCAN", "starting_structure": "a calculated one from the Alexandria database"}, "ground_state": {"method": "r²SCAN", "program": "dft", "energy_above_hull_meV_per_atom": 55, "magnetic_order": "antiferromagnetic"}, "notes_on_the_results": {"notes": ["In the calculated order, spins are opposed in all of the Ru–Ru pairs at 5.03 Å and in all at 5.21 Å. The real crystal's pattern can be another.", "Spin–orbit coupling is added to the collinear state by second variation. In r²SCAN the spin moments within atomic spheres are Ru ±1.44, O1 ±0.06, O2 ±0.18 μB. Without spin–orbit coupling, and on a rough k-mesh, the gap is about 1.2 eV.", "The spins come out lying in the plane at right angles to c. Along c they cost 0.297 meV per magnetic atom more, so K = −0.395 MJ/m³, to within about 0.001 from the k-points and their smearing. In our tests on insulators semilocal functionals have missed by as much as this K, so which direction is easiest is in some doubt.", "In meV per magnetic atom, the energy along a less that along c is made of −0.276 from spin–orbit coupling in second variation and −0.021 from the dipolar fields between the atoms (without a sample's shape). Half the change in each element's spin–orbit energy is Sr +0.026, Al −0.001, Ru −0.311, O +0.007. That splits what two elements cause together equally between them, and would add up to the first part if second order were exact.", "Orbital moments are means over a site's atoms, projected on orthogonalised (Löwdin) atomic orbitals, in second variation, and positive where parallel to the atom's spin.", "The dipolar part is summed over the spin density of the run without spin–orbit coupling. It leaves out each atom's field on itself, taking an atom to be all the points that lie nearest to it. With touching spheres as the atoms, it would be −0.022 meV per magnetic atom, in place of −0.021.", "In its projected form, r²SCAN sees the spin density only along the direction that is being tested, so a tilt of the spins away from that direction has no exchange field.", "The finest k-mesh has 256 points, with a smearing of 0.05 eV. The directions are compared by their free energies at that smearing. The PAW data and the cutoff, of 594 eV, are the defaults of the DFT code.", "The remaining notes are on the crystal's structure and ground state.", "The crystal lies 55 meV per atom above another structure of this formula, one from Alexandria in space group Fm-3m.", "Without a U, the gap in r²SCAN of a compound with moments on an open d shell can be several times too narrow.", "The ground state leaves out spin–orbit coupling, which is strong on Ru, and can change or remove the moments, and with them the order and any gap."]}, "run_times": {"this_property": ["r²SCAN single point (20 atoms, 32 k-points, spin-polarised): 24 s on 4 vCPUs (Intel Xeon).", "NumPy and SciPy, dipolar sum over the spin density: 18 s on 4 vCPUs (Intel Xeon).", "r²SCAN single point with force-theorem magnetic anisotropy, continued from the converged state, 2 runs (20 atoms, 32 k-points, spin-polarised): 66 s and 2.6 min (256-point k-mesh for the non-self-consistent bands) on 4 vCPUs (Intel Xeon).", "Together these used 17 vCPU-minutes."]}}